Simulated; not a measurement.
{"formula": "Ti6NbIr5", "space_group": "Immm", "property": "optical response and colour of a metal", "method": {"name": "r²SCAN", "program": "dft", "known_error": "In our tests on 21 metals, its reflectance near 633 nm missed the measured one by 4 percentage points in the median, but by 19 to 28 in copper, TiN and AuAl₂, and in an earlier test by 38 in VN."}, "notes": ["The spectrum is that of independent particles, without local fields or spin–orbit coupling. The free electrons' damping isn't calculated, but taken as 0.1 eV. The transitions between bands are smeared by 0.1 eV, and their lifetimes, which would smooth peaks and dips, are left out.", "A reflectance is a flat surface's at normal incidence, and the colour is that of its mirror reflection in daylight. They and ε are means over polarisations. The film is free-standing and has that mean ε, and the sunlight is AM1.5G. The sphere is far smaller than the wavelength, and a value for a range is a mean over photon energy. The dip is the lowest clear local minimum from 390 to 750 nm, and its place is only rough.", "The lowest plasmon is taken as the first energy at which ε₁ rises through zero with an ε₂ under 2, or under 5 if that zero is sharp. The strongest peak of energy loss can lie far higher. Over 8 eV ε₁ often grazes zero, so the plasmon can be many eV wide, and another zero could have counted. Its energy hasn't been tested against measurement."], "caution": "The crystal's structure or ground state is in some doubt; see the notes after the results.", "structure": {"cell": {"a": 4.321, "b": 6.446, "c": 12.98}, "sites": [["Ti", "4g", 0, 0.2472, 0], ["Ti", "8l", 0, 0.2524, 0.3331], ["Nb", "2b", 0, 0.5, 0.5], ["Ir", "2c", 0.5, 0.5, 0], ["Ir", "4i", 0, 0, 0.1728], ["Ir", "4j", 0.5, 0, 0.3364]], "relaxed_in": "r²SCAN", "starting_structure": "a guess, made by putting other elements into another crystal's structure, and relaxing or resizing it with learned potentials"}, "values": {"unscreened_plasma_energy_of_free_electrons_eV": 4.04, "least_unscreened_plasma_energy_over_polarisations_eV": 3.2, "polarisation_of_plasmon_and_onset": "along b", "lowest_plasmon_eV": 12.56, "interband_onset_eV": null, "reflectance_percent": {"450 nm": 53, "550 nm": 62, "633 nm": 62, "650 nm": 62}, "permittivity_at_633_nm": {"ε1": 2.7, "ε2": 36}, "dip_in_reflectance": {"wavelength_nm": 400, "reflectance_percent": 50}, "interband_ε2": {"0.5 eV": 48, "0.75 eV": 42, "1 eV": 41, "1.25 eV": 42, "1.5 eV": 39, "2 eV": 36, "3 eV": 18, "5 eV": 15}, "colour_CIELAB": {"L*": 82, "a*": -2, "b*": 7, "C*": 7}, "sunlight_absorbed_by_an_opaque_piece_percent": 39, "daylight_through_a_10_nm_film_percent": 14, "width_of_hyperbolic_range_eV": 0.0, "absorption_of_a_small_sphere_in_water_um2_per_um3": {"400 to 700 nm": 11, "700 to 1350 nm": 3.2}, "mean_interband_ε2_from_800_to_2500_nm": 42}, "ground_state": {"method": "r²SCAN", "program": "dft", "energy_above_hull_meV_per_atom": 0, "magnetic_order": "none"}, "notes_on_the_results": {"notes": ["The free electrons' plasma energy is 4.04 eV (3.2 along a, 5.3 along b and 3.2 along c). The plasmon is given for light polarised along b, where the crystal conducts best. That polarisation's ε₁ first rises through zero at 1.21 eV, but with an ε₂ of 38 that is too damped to count as a plasmon. The lowest zero that is sharp, or has little loss, is the plasmon at 12.56 eV.", "For light polarised along b, the ε₂ of the transitions between bands is already over 1 at 0.3 eV, the lowest energy that is looked at, so no onset is given. A clear window, in which it stays under 1 just above the plasmon, is looked for only where the plasmon lies under 5 eV.", "At 633 nm, by axis, ε is 6.0 + 42i along a, −1.1 + 28i along b and 3.2 + 39i along c. Depending on the polarisation, it reflects 63% along a, 60% along b and 63% along c, a contrast of 4 points by the unrounded values.", "The absorption of a small sphere of it in water has no strong, clear peak between 0.5 and 5 eV, but rises to 34 μm² per μm³ by 5 eV. The sphere's plasmon needs ε₁ near −3.5 and a small ε₂.", "From 0.47 eV to 1.20 eV, ε₁ is negative for one polarisation and positive for another, and that is the widest of several such stretches. But to count as hyperbolic it has to be larger in size than ε₂ in both, and no such range is 0.05 eV wide. Within that stretch it comes nearest at 0.75 eV, where ε is 19 + 42i along a, −22 + 46i along b and 18 + 49i along c.", "The remaining notes are on the crystal's structure and ground state.", "Learned potentials relaxed some other structures of this formula and put them higher, and DFT didn't calculate them, so one may still be lower."]}, "run_times": {"this_property": ["r²SCAN single point with independent-particle optics (12 atoms, 320 k-points, 160-point k-mesh for the optics, 204 bands, k·p interpolation between the k-points): 3.2 min on 4 vCPUs (AMD EPYC)."]}}